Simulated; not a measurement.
{"formula": "Ba3YIr2O9", "space_group": "P-3m1", "property": "Bader charges", "method": {"name": "r²SCAN, with Bader's analysis of the density", "program": "our DFT code", "known_error": "In our tests on over 100 crystals, our DFT code's and VASP's mean charges of an element differed by 0.01 e in the median, and by about 0.3 e at most, in perchlorates, where our DFT code's match a calculation with all the electrons."}, "notes": ["Sites are numbered by element in the order of the structure's list, and are given only where an element's atoms differ by 0.05 e or more.", "A Bader charge is not an oxidation state: in a salt it's usually smaller, and in an alloy it also counts how the atoms share the space.", "Our own script averages the atoms' charges, and gives any maximum of the density on a bond between two like atoms of a non-metal or metalloid to those atoms.", "Electrons between the atoms, as in an electride, count as an atom's unless the density has a maximum there.", "The values leave out spin–orbit coupling.", "The remaining notes are on the crystal's structure and ground state.", "Without a U, r²SCAN can turn an insulating oxide or halide with moments into a metal.", "The magnetic orders were compared without spin–orbit coupling, which is strong on Ir, and can change which is lowest.", "r²SCAN can give a metal moments that are too large, or that the real one lacks, and can choose the wrong order."], "caution": "The crystal's structure or ground state is in some doubt; see the notes after the results.", "structure": {"cell": {"a": 5.827, "c": 7.153}, "sites": [["Ba", "1a", 0, 0, 0], ["Ba", "2d", "1/3", "2/3", 0.3274], ["Y", "1b", 0, 0, 0.5], ["Ir", "2d", "1/3", "2/3", 0.8421], ["O", "3e", 0.5, 0, 0], ["O", "6i", 0.1767, 0.8233, 0.6811]], "relaxed_in": "r²SCAN", "starting_structure": "a calculated one from the Alexandria database"}, "values": {"mean_charges_e": {"Ba": 1.59, "Y": 2.18, "Ir": 1.9, "O": -1.19}, "charges_of_unlike_sites_e": {"O1": -1.13, "O2": -1.22}, "mean_basin_volumes_Å3": {"Ba": 21.7, "Y": 11.6, "Ir": 11.4, "O": 12.3}}, "ground_state": {"method": "r²SCAN", "program": "our DFT code", "energy_above_hull_meV_per_atom": 18, "magnetic_order": "ferromagnetic"}, "notes_on_the_results": {"notes": ["The remaining notes are on the crystal's structure and ground state.", "The crystal lies 18 meV per atom above another structure of this formula, one from the Materials Project in space group P6_3/mmc.", "The Ir ions lie on a symmetry axis and, by a rough count from the net moment, may have their d level partly filled, and no run started from a Jahn–Teller distortion that alternates from ion to ion. So r²SCAN could have missed a gap that needs such a distortion, or an order of the orbitals or charges.", "Spin–orbit coupling takes the ground state's density of states at the Fermi level from 0.21 to 0.28 per eV per atom."]}, "run_times": {"this_property": ["Our DFT code, r²SCAN single point with Bader charges (15 atoms, 576 k-points, spin-polarised): 32 s on 16 vCPUs (Intel Xeon)."]}}